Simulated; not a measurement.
{"formula": "Mn3Ni3As2P", "space_group": "P-62m", "property": "magnetocrystalline anisotropy and orbital moments", "method": {"name": "r²SCAN with spin–orbit coupling, in the projected form, by second variation, summed by tetrahedra, without the spins' canting", "program": "dft", "known_error": "On 20 ferromagnetic metals in our tests, given their measured structures and orders, it had the measured easy direction for 16 and the anisotropy constant within a factor of two for 10, but another order can reverse its sign. r²SCAN has no unique form for spins that can tilt. On 60 random magnets with small cells, in the DFT code but with smearing, older PAW data and coarser k-meshes, the spin–orbit part in its multicollinear form, which we trust less, differed from the projected form's by a median of 21%, and had the other sign for 6."}, "notes": ["These values belong to the calculated collinear order, which may well not be the real one, and another order would have others.", "The anisotropy is for 0 K, and includes the dipolar energy. We haven't tested the orbital moments against measurements.", "The remaining notes are on the crystal's structure and ground state.", "r²SCAN can give a metal moments that are too large, or that the real one lacks, and can choose the wrong order.", "r²SCAN's large moments on Mn made several metals' volumes over 5% too large in our tests."], "caution": "The crystal's structure or ground state is in some doubt; see the notes after the results.", "structure": {"cell": {"a": 6.107, "c": 3.648}, "sites": [["Mn", "3f", 0.4008, 0, 0], ["Ni", "3g", 0.7598, 0, 0.5], ["As", "2d", "1/3", "2/3", 0.5], ["P", "1a", 0, 0, 0]], "relaxed_in": "r²SCAN", "starting_structure": "a calculated one from the Open Quantum Materials Database"}, "values": {"anisotropy_constant_MJ_per_m3": 0.42, "anisotropy_energy_meV_per_magnetic_atom": 0.1, "easy_axis": "c", "hard_axis": "[120]", "direction_is_clear_of_the_k_point_error": true, "orbital_moments_μB": {"spins along c": {"Mn": 0.009, "Ni": 0.017}, "spins along a": {"Mn": 0.011, "Ni": 0.009}}}, "ground_state": {"method": "r²SCAN", "program": "dft", "energy_above_hull_meV_per_atom": 15, "magnetic_order": "antiferromagnetic"}, "notes_on_the_results": {"notes": ["In the calculated order, spins are opposed in 2/3 of the Mn–Mn pairs at 3.23 Å and in none at 3.65 Å. The real crystal's pattern can be another.", "Spin–orbit coupling is added to the collinear state by second variation. In r²SCAN the spin moments within atomic spheres are Mn ±3.65; Ni ±0.19 and ±0.10; P ±0.11 μB.", "The easiest direction is c. Spins along a cost 0.103 meV per magnetic atom more, and along [120], the hardest, 0.192. The barrier between the first two is K = 0.42 MJ/m³, to within about 0.01 from the k-points and how they are summed. The order has less symmetry than the crystal, and this is for the domain whose spins are reversed by the shortest step along [110] and kept by that along a.", "In meV per magnetic atom, the energy along a less that along c is made of +0.058 from spin–orbit coupling in second variation with smearing, +0.003 from removing the smearing and +0.042 from the dipolar fields between the atoms (without a sample's shape). Half the change in each element's spin–orbit energy is Mn +0.012, Ni +0.061, As −0.017, P −0.001. That splits what two elements cause together equally between them, and would add up to the first part if second order were exact.", "Orbital moments are means over a site's atoms, projected on orthogonalised (Löwdin) atomic orbitals, in second variation, and positive where parallel to the atom's spin.", "The dipolar part is summed over the spin density of the run without spin–orbit coupling. It leaves out each atom's field on itself, taking an atom to be all the points that lie nearest to it. With touching spheres as the atoms, it would be +0.041 meV per magnetic atom, in place of +0.042.", "In its projected form, r²SCAN sees the spin density only along the direction that is being tested, so a tilt of the spins away from that direction has no exchange field. Symmetry lets the spins cant when they lie along some of these directions. The projected form leaves out the energy of that canting, which can exceed the whole anisotropy, and reverse its sign.", "The finest k-mesh has 1,296 points. The directions' energies are summed on it by tetrahedra, which have no smearing but converge more slowly with the k-mesh. The density, the spin and orbital moments and the elements' shares have a Gaussian smearing of 0.1 eV. The PAW data and the cutoff, of 528 eV, are the defaults of the DFT code.", "The remaining notes are on the crystal's structure and ground state.", "A non-collinear magnetic order, of which none was calculated, is likely to be lower."]}, "run_times": {"this_property": ["r²SCAN single point (18 atoms, 162 k-points, spin-polarised): 57 s on 8 vCPUs (Intel Xeon).", "NumPy and SciPy, dipolar sum over the spin density: 12 s on 8 vCPUs (Intel Xeon).", "r²SCAN single point with force-theorem magnetic anisotropy, continued from the converged state (18 atoms, 162 k-points, 1,296-point k-mesh for the non-self-consistent bands, spin-polarised): 22 min on 8 vCPUs (Intel Xeon).", "Together these used 3.1 vCPU-hours."]}}